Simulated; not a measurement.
{"formula": "SrLaIn2", "space_group": "P4/mmm", "property": "electric field gradients and quadrupole couplings", "method": {"name": "r²SCAN", "program": "dft", "known_error": "In our tests on 74 crystals, 83 quadrupole couplings of various elements lay typically 10% from the measured ones, and within 25% four times in five, though small ones can be far off."}, "notes": ["The gradients are for atoms at rest. Vzz is the tensor's principal value of largest size. A coupling is the size of eQVzz/h, for the isotope's tabulated quadrupole moment Q (Stone, IAEA, INDC(NDS)-0833, 2021).", "Spin–orbit coupling is left out, which can move the gradients at and beside In. In our tests it moved some heavy elements' by next to nothing, and Bi's in Bi₂Se₃ by over half."], "caution": "Some of these results are doubtful; see the notes after them.", "structure": {"cell": {"a": 5.662, "c": 4.006}, "sites": [["Sr", "1a", 0, 0, 0], ["La", "1c", 0.5, 0.5, 0], ["In", "2e", 0, 0.5, 0.5]], "relaxed_in": "r²SCAN", "starting_structure": "a calculated one from the Alexandria database"}, "values": {"sites": {"Sr": {"Vzz_1e21_V_per_m2": 1.27, "asymmetry": 0.0, "isotope": "87Sr", "quadrupole_coupling_size_MHz": 9.4, "highest_NQR_line_MHz": 1.57}, "La": {"Vzz_1e21_V_per_m2": -4.21, "asymmetry": 0.0, "isotope": "139La", "quadrupole_coupling_size_MHz": 21.0, "highest_NQR_line_MHz": 4.49}, "In": {"Vzz_1e21_V_per_m2": 3.82, "asymmetry": 0.72, "Vzz_axis": "at right angles to c", "isotope": "115In", "quadrupole_coupling_size_MHz": 71.4, "highest_NQR_line_MHz": 11.4}}}, "ground_state": {"method": "r²SCAN", "program": "dft", "energy_above_hull_meV_per_atom": 31, "magnetic_order": "none"}, "notes_on_the_results": {"notes": ["By Löwdin's projections, In's p orbital along the axis of Vzz holds 0.72 electrons, and the two across it 0.72 each on average. These counts move charge from anions to cations, so they compare only between sites with like neighbours, and to about 0.03 electron. In our tests an imbalance of under 0.2 electron followed the gradient poorly.", "At Sr and La, a coarser mesh of k-points may change the gradient by up to a quarter, or by 0.04 × 10²¹ V/m² where it is small.", "The remaining notes are on the crystal's structure and ground state.", "Another structure of this formula, one built by analogy with a form of SrLaGa₂, in space group P2_1/m, lies 24 meV per atom below the crystal."]}, "run_times": {"this_property": ["r²SCAN single point with electric field gradients (4 atoms, 7,600 k-points): 18 s on 16 vCPUs (AMD EPYC).", "r²SCAN single point with electric field gradients (4 atoms, 3,000 k-points): 25 s on 4 vCPUs (AMD EPYC).", "r²SCAN single point (4 atoms, 1,620 k-points): 16 s on 4 vCPUs (AMD EPYC).", "Together these used 7.5 vCPU-minutes."]}}